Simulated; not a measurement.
{"formula": "CaAu5Al", "space_group": "I-4m2", "property": "relaxed structure and formation energy", "method": {"name": "r²SCAN", "program": "our DFT code", "known_error": "On alloys and other crystals with few anions or none in our tests, it missed measured formation enthalpies by 0.05 eV per atom and volumes by 1.5% on average. Its competing phases and elements may have used any of our builds. Put on one zero, their energies agreed within 0.13 meV per atom in nine of ten, but about one magnetic run in fifty ended in another state."}, "notes": ["A learned potential took the relaxation's first steps, and DFT finished it. No distortion of lower symmetry was looked for, except any that an order of spins or orbitals brings, so the crystal may be unstable against one.", "The values with spin–orbit coupling rest on a further run, with no atom moved. All the others leave it out. In our tests on six compounds, our DFT code and VASP differed by 0.01 eV per atom on average in the coupling's effect on the formation energy.", "The hull is built from a list of measured and predicted phases of these elements, in the same method. Most of those were relaxed by a learned potential and then loosely by DFT, which in a few left the potential's cell as it was.", "In our tests the cohesive energies of 22 transition metals missed by 0.4 eV per atom on average, and a compound carries its elements' errors in proportion.", "The states at the Fermi level are averaged over about 0.1 eV.", "A label such as Au1 counts that element's sites, in the structure's order.", "The formation energy is relative to fcc Ca, fcc Au and fcc Al.", "Our list of phases has no other structure of this formula, so none was compared."], "caution": "Some of these results are doubtful; see the notes after them.", "values": {"formation_energy_eV_per_atom": -0.516, "energy_above_hull_meV_per_atom": 13, "cohesive_energy_eV_per_atom": 3.77, "band_gap_eV": 0.0, "states_at_fermi_level_per_eV_per_atom": 0.33, "unenhanced_sommerfeld_coefficient_mJ_per_K2_per_mol_of_atoms": 0.78, "density_g_per_cm3": 13.21, "volume_Å3_per_atom": 18.89, "magnetic_order": "none", "formation_energy_with_spin_orbit_eV_per_atom": -0.527, "band_gap_with_spin_orbit_eV": 0.0, "states_at_fermi_level_with_spin_orbit_per_eV_per_atom": 0.35, "dimensions_of_bonding": 3, "is_polar": false, "nearest_neighbours_Å": {"Au–Al": 2.64, "Au–Au": 2.8, "Ca–Au": 3.02}, "neighbours": {"Ca": "12 Au (4 at 3.02 and 8 at 3.30 Å)", "Au1": "2 Al at 2.64 Å and 8 Au at 2.88 Å", "Au2": "6 Au (2 at 2.80, 2 at 2.84 and 2 at 2.88 Å), 2 Al at 2.88 Å and 3 Ca (1 at 3.02 and 2 at 3.30 Å)", "Al": "10 Au (2 at 2.64 and 8 at 2.88 Å)"}, "shortest_distances_of_other_pairs_Å": {"Ca–Al": 3.77}, "lowest_mixture_of_other_formulas": [{"formula": "Ca2Au9Al3", "space_group": "C2/c", "share_of_atoms": 0.667, "formation_energy_eV_per_atom": -0.598, "structure_is_from": "Alexandria"}, {"formula": "CaAu6", "space_group": "C2/c", "share_of_atoms": 0.333, "formation_energy_eV_per_atom": -0.388, "structure_is_from": "OQMD"}], "energy_above_that_mixture_meV_per_atom": 13}, "structure": {"cell": {"a": 7.071, "c": 5.288}, "sites": [["Ca", "2a", 0, 0, 0], ["Au", "2c", 0, 0.5, 0.25], ["Au", "8g", 0.3021, 0.3021, 0], ["Al", "2d", 0, 0.5, 0.75]], "relaxed_in": "r²SCAN", "before_relaxation": {"source": "a calculated one, made by putting other elements into a structure from the Materials Project or the Crystallography Open Database and relaxing it with the learned potential PET-OMat", "space_group": "I-4m2", "cell": {"a": 7.116, "c": 5.363}, "sites": [["Ca", "2a", 0, 0, 0], ["Au", "2c", 0, 0.5, 0.25], ["Au", "8g", 0.3022, 0.3022, 0], ["Al", "2d", 0, 0.5, 0.75]]}}, "notes_on_the_results": {"notes": ["In a separate calculation of its elastic constants at 0 K, a strain lowered the structure's energy, so it came out mechanically unstable. These values are for it undistorted.", "No lower state came from starting with parallel spins."]}, "run_times": {"relaxation_and_ground_state": ["The learned potential PET-MAD, first guess at the structure, which DFT may not use (7 atoms): 13 s on 4 vCPUs (AMD EPYC).", "Our DFT code, r²SCAN single point, 5 runs (7 atoms): from 11 s (256 k-points, light settings) to 19 s (720 k-points) on 4 vCPUs (AMD EPYC), summing to 77 s.", "Our DFT code, r²SCAN relaxation (7 atoms, 7×7×7 k-mesh, 5 steps): 22 s on 4 vCPUs (AMD EPYC).", "Our DFT code, r²SCAN single point with band energies (7 atoms, 320 k-points, bands at 216 k-points): 42 s on 4 vCPUs (AMD EPYC).", "Our DFT code, r²SCAN single point with density of states (7 atoms, 6×6×6 k-mesh, 12×12×12 k-mesh for the density of states): 26 s on 4 vCPUs (AMD EPYC).", "Our DFT code, r²SCAN+SOC single point with density of states (7 atoms, 6×6×6 k-mesh, 12×12×12 k-mesh for the density of states): 31 s on 16 vCPUs (AMD EPYC).", "Together these used 20 vCPU-minutes."]}}